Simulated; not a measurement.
{"formula": "Ru(Se2O5)(SeO4)", "space_group": "Cc", "property": "effective masses", "method": {"name": "r²SCAN without spin–orbit coupling or phonons, as the bare bands' conductivity masses, averaged over each edge's carriers at 300 K", "program": "The DFT code and BoltzTraP2 26.3.1"}, "notes": ["A carrier's mass is the harmonic mean over directions.", "The distance to the next band is the least at one k-point, among the states within 0.1 eV of the edge.", "The moments are held in their order, which a real crystal may have lost at 300 K. Another order, even of nearly the same energy, can halve or double a heavy mass.", "Coordinates of k are in the reciprocal axes of the conventional cell.", "The remaining notes are on the crystal's structure and ground state.", "r²SCAN can choose the wrong magnetic order, or give one to a crystal that really has none."], "caution": "Some of these results are doubtful; see the notes after them.", "values": {"electron_mass_mₑ": 7.2, "electron_masses_by_direction_mₑ": {"at 18° from a": 4.4, "at 18° from the normal to the ab plane": 10, "along b": 11}, "electron_density_of_states_mass_mₑ": 8.8, "effective_density_of_conduction_states_at_300_K_per_cm3": 6.6e+20, "conduction_bottom_at": "near k = (0.31, 0.16, −0.23)", "distance_to_the_next_conduction_band_of_its_spin_eV": 0.32, "hole_mass_mₑ": 4.5, "hole_masses_by_direction_mₑ": {"at 14° from a": 4.1, "along b": 4.3, "at 14° from the normal to the ab plane": 5.3}, "hole_density_of_states_mass_mₑ": 3.9, "effective_density_of_valence_states_at_300_K_per_cm3": 1.9e+20, "valence_top_at": "zone-boundary point k = (1, 0, 0)", "distance_to_the_next_valence_band_of_its_spin_eV": 0.51}, "structure": {"cell": {"a": 14.026, "b": 7.686, "c": 9.25, "beta": 127.96}, "sites": [["Ru", "4a", 0, 0.2456, 0], ["Se", "4a", 0.0804, 0.4683, 0.7998], ["Se", "4a", 0.2495, 0.0023, 0.2541], ["Se", "4a", 0.376, 0.4812, 0.6397], ["O", "4a", 0.0639, 0.4674, 0.9675], ["O", "4a", 0.0675, 0.3136, 0.2575], ["O", "4a", 0.1508, 0.144, 0.0795], ["O", "4a", 0.1828, 0.0954, 0.8213], ["O", "4a", 0.2391, 0.4431, 0.9259], ["O", "4a", 0.316, 0.1076, 0.6923], ["O", "4a", 0.3494, 0.1479, 0.4229], ["O", "4a", 0.4243, 0.3188, 0.2375], ["O", "4a", 0.4449, 0.4748, 0.5396]], "relaxed_in": "r²SCAN", "starting_structure": "a calculated one from the Alexandria database"}, "ground_state": {"method": "r²SCAN", "program": "dft", "energy_above_hull_meV_per_atom": 60, "magnetic_order": "antiferromagnetic"}, "notes_on_the_results": {"notes": ["The conduction band comes within 0.02 eV of its bottom at a point near k = (0.33, 0.18, −0.25) too.", "HSE06 puts the conduction bottom at Γ, so the electrons' masses may differ from these.", "The gap of these bands, 0.68 eV, is well under HSE06's, 2.06, so their edges may be other states than the real ones, or have other shapes.", "The remaining notes are on the crystal's structure and ground state.", "Without a U, the gap in r²SCAN of a compound with moments on an open d shell can be several times too narrow.", "The ground state leaves out spin–orbit coupling, which is strong on Ru, and can change or remove the moments, and with them the order and any gap."], "on_the_method": {"known_error": "We have no test on magnets or on bands as narrow as its electrons' and holes', whose masses depend strongly on the functional, and whose real carriers often hop as small polarons."}}, "run_times": {"this_property": ["r²SCAN single point with band energies, 5 runs (26 atoms, 96 k-points, spin-polarised): from 63 s (bands at 1 k-point) to 5.0 min (bands at 320 k-points) on 16 vCPUs (AMD EPYC), summing to 14 min.", "BoltzTraP2, band interpolation and Boltzmann transport (26 atoms, 6 bands, 338 irreducible k-points): 5 s on 4 vCPUs (AMD EPYC).", "Together these used 3.8 vCPU-hours."]}}